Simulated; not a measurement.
{"formula": "Tb12Re5C15", "space_group": "P-62m", "property": "electric field gradients and quadrupole couplings", "method": {"name": "r²SCAN", "program": "our DFT code", "known_error": "In our tests on 74 crystals, 83 quadrupole couplings of various elements lay typically 10% from the measured ones, and within 25% four times in five, though small ones can be far off."}, "notes": ["The gradients are for atoms at rest. Vzz is the tensor's principal value of largest size. A coupling is the size of eQVzz/h, for the isotope's tabulated quadrupole moment Q (Stone, IAEA, INDC(NDS)-0833, 2021). A site's number counts its element's sites in the structure's order. The gradients are calculated with harder PAW data than usual, which can change the gradients at elements other than Re by about a tenth.", "Spin–orbit coupling is left out, which can move the gradients at and beside Re. In our tests it moved some heavy elements' by next to nothing, and Bi's in Bi₂Se₃ by over half.", "In our tests on five metals of lanthanides with 4f in the core, each relaxed in both codes, our DFT code's and VASP's gradients at atoms other than the lanthanide and Pt differed by up to a quarter, and small ones and their asymmetries by more.", "Any hyperfine field from the 4f moments of Tb is left out.", "The remaining notes are on the crystal's structure and ground state.", "Tb is calculated as trivalent, with its 4f electrons held in the core, so their moment and levels are left out. Its PAW file is pslibrary's, regenerated with an added f projector that was set by agreement with VASP.", "The ground state's values with spin–orbit coupling are our DFT code's without it, plus the changes that VASP finds in r²SCAN, since our DFT code can't add it with our PAW files that hold 4f electrons in the core."], "values": {"sites": {"Tb1": {"Vzz_1e21_V_per_m2": null}, "Tb2": {"Vzz_1e21_V_per_m2": null}, "Tb3": {"Vzz_1e21_V_per_m2": null}, "Re1": {"Vzz_1e21_V_per_m2": 59.1, "asymmetry": 0.0, "Vzz_axis": "along c", "isotope": "187Re", "quadrupole_coupling_size_MHz": 2773, "highest_NQR_line_MHz": 832}, "Re2": {"Vzz_1e21_V_per_m2": 75.3, "asymmetry": 0.23, "Vzz_axis": "along c", "isotope": "187Re", "quadrupole_coupling_size_MHz": 3534, "highest_NQR_line_MHz": 1050}, "C1": {"Vzz_1e21_V_per_m2": 2.7, "asymmetry": 0.4}, "C2": {"Vzz_1e21_V_per_m2": -2.82, "asymmetry": 0.63}, "C3": {"Vzz_1e21_V_per_m2": -4.44, "asymmetry": 0.46}, "C4": {"Vzz_1e21_V_per_m2": -3.49, "asymmetry": 0.55}}}, "structure": {"cell": {"a": 10.737, "c": 5.122}, "sites": [["Tb", "3f", 0.2055, 0, 0], ["Tb", "3f", 0.5743, 0, 0], ["Tb", "6k", 0.186, 0.4559, 0.5], ["Re", "2c", "1/3", "2/3", 0], ["Re", "3g", 0.8472, 0, 0.5], ["C", "3g", 0.2131, 0, 0.5], ["C", "3g", 0.5423, 0, 0.5], ["C", "3g", 0.6682, 0, 0.5], ["C", "6j", 0.1894, 0.4703, 0]], "relaxed_in": "r²SCAN", "starting_structure": "a calculated one from the Materials Project"}, "ground_state": {"method": "r²SCAN", "program": "our DFT code", "energy_above_hull_meV_per_atom": 2, "magnetic_order_without_4f_moments": "none"}, "notes_on_the_results": {"notes": ["In 10²¹ V/m², Vzz comes out as −14.8 (asymmetry 0.60) at Tb1, +10.4 (asymmetry 0.42) at Tb2 and +11.2 (asymmetry 0.04) at Tb3. That isn't given as a value, since the 4f electrons are frozen as a round shell, which leaves out their own gradient.", "By Löwdin's projections, Re1's d orbitals hold 5.60 electrons, and dxy + dx²−y² − (dxz + dyz)/2 − dz² is −0.23, with z along the axis of Vzz; Re2's d orbitals hold 5.80 electrons, and dxy + dx²−y² − (dxz + dyz)/2 − dz² is −0.28, with z along the axis of Vzz. These counts move charge from anions to cations, so they compare only between sites with like neighbours, and to about 0.03 electron. A positive imbalance makes Vzz more positive, but uneven p orbitals, which aren't counted, often outweigh it.", "At C1, C2, C3 and C4, a coarser mesh of k-points may change the gradient by up to a quarter, or by 0.04 × 10²¹ V/m² where it is small."]}, "run_times": {"this_property": ["Our DFT code, r²SCAN single point with electric field gradients, 2 runs (32 atoms, 800 eV cutoff): 52 s (128 k-points) and 90 s (250 k-points) on 16 vCPUs (AMD EPYC).", "Our DFT code, r²SCAN single point (32 atoms, 250 k-points): 55 s on 16 vCPUs (AMD EPYC).", "Together these used 53 vCPU-minutes."]}}